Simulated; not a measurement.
{"formula": "V2O(PO4)", "space_group": "I4_1/amd", "property": "magnetic moments under pressure", "method": {"name": "r²SCAN+U (U = 1 eV on V), from cells of slightly less and more volume with the shape and atoms relaxed, at 0 K", "program": "dft", "known_error": "In our tests of r²SCAN on three strongly magnetic metals, the net moment's fall with pressure was within 12% of the measured one in two of them, but three times too small in YFe₂, and in 29 crystals whose d ln m/d ln V was 1 or more, another meta-GGA found no magnetic order in half, and typically differed by a factor of two in the rest."}, "notes": ["The remaining notes are on the crystal's structure and ground state.", "r²SCAN+U can choose the wrong magnetic order, or give one to a crystal that really has none."], "caution": "The crystal's structure or ground state is in some doubt; see the notes after the results.", "values": {"log_moment_slope_with_log_volume": 0.1, "hydrostatic_bulk_modulus_GPa": 173}, "structure": {"origin_choice": 2, "cell": {"a": 5.402, "c": 12.374}, "sites": [["V", "8c", 0, 0, 0], ["P", "4b", 0, 0.25, 0.375], ["O", "4a", 0, 0.75, 0.125], ["O", "16h", 0, 0.0118, 0.3076]], "relaxed_in": "r²SCAN+U (U = 1 eV on V)", "starting_structure": "a calculated one from the Materials Project"}, "ground_state": {"method": "r²SCAN+U", "program": "dft", "energy_above_hull_meV_per_atom": 0, "magnetic_order": "ferromagnetic"}, "notes_on_the_results": {"notes": ["With 2% less and more volume (steps of 0.02 in ln V), and the shape and atoms relaxed, in the same magnetic order, the pressure changes by +3.60 and −3.33 GPa, which is a bulk modulus of 173 GPa. Each 1% of volume changes a by 0.24% and c by 0.51%.", "The integral of the spin density's size, which is 0.64 μB per atom, changes by −0.20% when squeezed and by +0.21% when stretched, so d ln m/d ln V is 0.10. The net moment doesn't change.", "The remaining notes are on the crystal's structure and ground state.", "The crystal comes out as a metal with its U, which suits insulators: a U favours moments, and an order of charges or orbitals that would open a gap can be missed."]}, "run_times": {"this_property": ["r²SCAN+U relaxation in a fixed cell, 5 runs (16 atoms, 512 k-points, spin-polarised): from 12 s (1 step) to 24 s (3 steps) on 16 vCPUs (AMD EPYC), summing to 96 s."]}}